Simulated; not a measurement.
{"formula": "K3MgNi2F9", "space_group": "P-3m1", "property": "altermagnetism and spin splitting", "method": {"name": "r²SCAN+U (U = 2.4 eV on Ni)", "program": "dft", "known_error": "Its classing of a given order agreed with a second analysis for all 137 antiferromagnets in our tests, so it is as sure as the calculated order and structure."}, "notes": ["The remaining notes are on the crystal's structure and ground state.", "In our tests on five chlorides and bromides, the gap in r²SCAN with a U was up to 1.5 eV too narrow. We have tested no fluoride, whose gap may be several eV too narrow.", "r²SCAN+U can choose the wrong magnetic order, or give one to a crystal that really has none."], "structure": {"cell": {"a": 5.659, "c": 6.934}, "sites": [["K", "1a", 0, 0, 0], ["K", "2d", "1/3", "2/3", 0.3298], ["Mg", "1b", 0, 0, 0.5], ["Ni", "2d", "1/3", "2/3", 0.8302], ["F", "3e", 0.5, 0, 0], ["F", "6i", 0.1655, 0.8345, 0.6647]], "relaxed_in": "r²SCAN+U (U = 2.4 eV on Ni)", "starting_structure": "a calculated one from the Alexandria database"}, "values": {"is_altermagnet": false, "largest_spin_moment_within_a_sphere_μB": 1.75}, "ground_state": {"method": "r²SCAN+U", "program": "dft", "energy_above_hull_meV_per_atom": 2, "magnetic_order": "antiferromagnetic"}, "notes_on_the_results": {"notes": ["In the calculated order, spins are opposed in all of the Ni–Ni pairs at 4.03 Å and in all at 5.62 Å. The real crystal's pattern can be another.", "It isn't an altermagnet, since an inversion takes one spin's atoms to the other's, which makes the two spins' bands the same at every k-point. None of the orders that were searched is one."]}}